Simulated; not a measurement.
{"formula": "Hf2(PO4)2(SeO4)", "space_group": "Cc", "property": "spin–orbit splittings at the band edges", "method": {"name": "r²SCAN with spin–orbit coupling", "program": "dft", "known_error": "In our tests on 11 semiconductors with no atom heavier than tellurium, r²SCAN's split-off energies were typically 5% under the measured ones (in Carrier and Wei, arXiv:cond-mat/0403409), while its gaps are usually too narrow, and its spin splittings have had only one test against measurement (Sakano et al., arXiv:1205.3005)."}, "notes": ["The bands, and so the gap, were made self-consistent with spin–orbit coupling, with no atom moved.", "Coordinates of k are in the reciprocal axes of the conventional cell.", "The remaining notes are on the crystal's structure and ground state.", "The gap in r²SCAN is typically 20 to 30% too narrow, by our tests."], "structure": {"cell": {"a": 15.442, "b": 8.964, "c": 9.235, "beta": 124.06}, "sites": [["Hf", "4a", 0, 0.2312, 0], ["Hf", "4a", 0.2149, 0.2538, 0.6418], ["P", "4a", 0.1117, 0.0278, 0.8258], ["P", "4a", 0.2473, 0.394, 0.3248], ["Se", "4a", 0.4584, 0.0964, 0.8064], ["O", "4a", 0.032, 0.0687, 0.1691], ["O", "4a", 0.0478, 0.1243, 0.8707], ["O", "4a", 0.0615, 0.3224, 0.4691], ["O", "4a", 0.1467, 0.3216, 0.173], ["O", "4a", 0.1696, 0.1284, 0.7741], ["O", "4a", 0.1862, 0.0719, 0.4803], ["O", "4a", 0.2548, 0.3685, 0.4962], ["O", "4a", 0.2425, 0.4373, 0.7897], ["O", "4a", 0.3451, 0.3292, 0.3436], ["O", "4a", 0.3637, 0.1678, 0.814], ["O", "4a", 0.4623, 0.0831, 0.3306], ["O", "4a", 0.4433, 0.1259, 0.6201]], "relaxed_in": "r²SCAN", "starting_structure": "a guess, made by putting other elements into another crystal's structure, and relaxing or resizing it with learned potentials"}, "values": {"r²SCAN_gap_without_the_coupling_eV": 4.26, "r²SCAN_gap_with_the_coupling_eV": 4.25, "valence_top_at": "zone-boundary point k = (1, 0, 0)", "conduction_bottom_at": "Γ", "valence_spin_splitting_meV": 0, "valence_spin_splitting_coefficient_α_eV_Å": "under 0.05", "conduction_spin_splitting_meV": 0, "conduction_spin_splitting_coefficient_α_eV_Å": 0.06}, "ground_state": {"method": "r²SCAN", "program": "dft", "energy_above_hull_meV_per_atom": 0, "magnetic_order": "none"}, "notes_on_the_results": {"notes": ["Without the coupling, neither edge is a threefold level that lies clear of the other bands, so no split-off energy is given.", "Spins at the valence edge: the band's two branches lie within 1 meV of each other. Near the zone-boundary point k = (1, 0, 0) they have no splitting that is linear in k, or one with a coefficient under 0.05 eV Å. The fit gives about 0.010, which is too small to be resolved here.", "Spins at the conduction edge: the band's two branches lie within 1 meV of each other. Near Γ they part by 2αk, with a linear coefficient α of 0.06 eV Å roughly across [1 0 2] and next to nothing along it. The spins turn the opposite way to k as k goes round the point, in Dresselhaus's pattern. Their component along any one axis makes up at most 57% of their squared length, with each direction of k weighted by its splitting squared. Rashba's pattern makes up 8% of the spins' squared length, with the same weights."]}, "run_times": {"this_property": ["r²SCAN+SOC single point with band energies (34 atoms, 24 k-points, with a search for the band edges over many further k-points): 3.9 min on 16 vCPUs (AMD EPYC)."]}}